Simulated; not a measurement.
{"formula": "Zr2TiNiIr2Al3", "space_group": "Amm2", "property": "relaxed structure and formation energy", "method": {"name": "r²SCAN", "program": "dft", "known_error": "On alloys and other crystals with few anions or none in our tests, it missed measured formation enthalpies by 0.05 eV per atom and volumes by 1.5% on average. Its competing phases and elements may have used any of our builds. Put on one zero, their energies agreed within 0.13 meV per atom in nine of ten, but about one magnetic run in fifty ended in another state."}, "notes": ["A learned potential took the relaxation's first steps, and DFT finished it. No distortion of lower symmetry was looked for, except any that an order of spins or orbitals brings, so the crystal may be unstable against one.", "The values with spin–orbit coupling rest on a further run, with no atom moved. All the others leave it out.", "The hull is built from a list of measured and predicted phases of these elements, in the same method. Most of those were relaxed by a learned potential and then loosely by DFT, which in a few left the potential's cell as it was.", "In our tests the cohesive energies of 22 transition metals missed by 0.4 eV per atom on average, and a compound carries its elements' errors in proportion.", "The states at the Fermi level are averaged over about 0.1 eV.", "A label such as Al1 counts that element's sites, in the structure's order.", "Our list of phases has no other structure of this formula, so none was compared."], "structure": {"cell": {"a": 3.223, "b": 12.433, "c": 7.244}, "sites": [["Zr", "4d", 0, 0.1991, 0], ["Ti", "2a", 0, 0, 0.4065], ["Ni", "2a", 0, 0, 0.8034], ["Ir", "4e", 0.5, 0.1608, 0.3059], ["Al", "2b", 0.5, 0, 0.0618], ["Al", "4e", 0.5, 0.1234, 0.67]], "relaxed_in": "r²SCAN", "before_relaxation": {"source": "a calculated one from the Open Quantum Materials Database", "space_group": "Amm2", "cell": {"a": 3.258, "b": 12.466, "c": 7.27}, "sites": [["Zr", "4d", 0, 0.1989, 0], ["Ti", "2a", 0, 0, 0.4069], ["Ni", "2a", 0, 0, 0.8022], ["Ir", "4e", 0.5, 0.16, 0.3062], ["Al", "2b", 0.5, 0, 0.061], ["Al", "4e", 0.5, 0.1242, 0.67]]}}, "values": {"formation_energy_eV_per_atom": -0.861, "energy_above_hull_meV_per_atom": 54, "cohesive_energy_eV_per_atom": 5.94, "band_gap_eV": 0.0, "states_at_fermi_level_per_eV_per_atom": 0.31, "unenhanced_sommerfeld_coefficient_mJ_per_K2_per_mol_of_atoms": 0.73, "density_g_per_cm3": 8.63, "volume_Å3_per_atom": 16.13, "magnetic_order": "none", "formation_energy_with_spin_orbit_eV_per_atom": -0.86, "band_gap_with_spin_orbit_eV": 0.0, "states_at_fermi_level_with_spin_orbit_per_eV_per_atom": 0.3, "dimensions_of_bonding": 3, "is_polar": true, "nearest_neighbours_Å": {"Ni–Al": 2.43, "Ir–Al": 2.67, "Ti–Ir": 2.67, "Zr–Ir": 2.76}, "neighbours": {"Zr": "4 Ir (2 at 2.76 and 2 at 2.78 Å), 1 Ni at 2.86 Å, 6 Al (2 at 2.99, 2 at 3.00 and 2 at 3.03 Å) and 2 Zr at 3.22 Å", "Ti": "4 Ir at 2.67 Å, 1 Ni at 2.88 Å, 6 Al (4 at 2.93 and 2 at 2.97 Å) and 2 Ti at 3.22 Å", "Ni": "6 Al (4 at 2.43 and 2 at 2.47 Å), 2 Zr at 2.86 Å and 1 Ti at 2.88 Å", "Ir": "3 Al (1 at 2.67, 1 at 2.68 and 1 at 2.86 Å), 2 Ti at 2.67 Å, 4 Zr (2 at 2.76 and 2 at 2.78 Å) and 2 Ir at 3.22 Å", "Al1": "2 Ni at 2.47 Å, 2 Ir at 2.67 Å, 2 Ti at 2.97 Å and 4 Zr at 2.99 Å", "Al2": "2 Ni at 2.43 Å (83° apart), 2 Ir at 2.68 and 2.86 Å, 2 Ti at 2.93 Å and 4 Zr (2 at 3.00 and 2 at 3.03 Å)"}, "shortest_distances_of_other_pairs_Å": {"Al–Al": 3.07, "Ni–Ni": 3.22, "Zr–Ti": 3.8}, "lowest_mixture_of_other_formulas": [{"formula": "Zr6Ir5Al7", "space_group": "P6_3/mcm", "share_of_atoms": 0.633, "formation_energy_eV_per_atom": -1.01, "structure_is_by_analogy": true}, {"formula": "Ni2TiAl", "space_group": "Fm-3m", "share_of_atoms": 0.222, "formation_energy_eV_per_atom": -0.636, "structure_is_from": "the Materials Project"}, {"formula": "Ti13Ir8Al9", "space_group": "R3m", "share_of_atoms": 0.105, "formation_energy_eV_per_atom": -0.921, "structure_is_by_analogy": true}, {"formula": "ZrTiIr2", "space_group": "Cmcm", "share_of_atoms": 0.028, "formation_energy_eV_per_atom": -0.999, "structure_is_by_analogy": true}, {"formula": "Zr3Ti2Ir3", "space_group": "P6_3/mcm", "share_of_atoms": 0.011, "formation_energy_eV_per_atom": -0.869, "structure_is_by_analogy": true}], "energy_above_that_mixture_meV_per_atom": 54}, "notes_on_the_results": {"notes": ["The formation energy is relative to ω-Zr (lower in r²SCAN than its usual form), ω-Ti (lower in r²SCAN than its usual form), ferromagnetic fcc Ni, fcc Ir and fcc Al.", "No lower state came from starting with parallel or opposed spins."]}, "run_times": {"relaxation_and_ground_state": ["The learned potential PET-OMat, first guess at the structure, which DFT may not use (9 atoms): 8 s on 4 vCPUs (AMD EPYC).", "r²SCAN single point, 8 runs (9 atoms): from 10 s (256 k-points, light settings) to 29 s (600 k-points) on 4 vCPUs (AMD EPYC), summing to 2.5 min.", "r²SCAN single point, 4 runs (18 atoms, 128 k-points, spin-polarised, light settings): 16 to 19 s each on 16 vCPUs (AMD EPYC), summing to 73 s.", "r²SCAN relaxation (9 atoms, 240 k-points, 5 steps): 10 s on 16 vCPUs (AMD EPYC).", "r²SCAN single point with band energies (9 atoms, 288 k-points, bands at 256 k-points): 12 s on 16 vCPUs (AMD EPYC).", "r²SCAN single point with density of states (9 atoms, 144 k-points, 1,152-point k-mesh for the density of states): 11 s on 16 vCPUs (AMD EPYC).", "r²SCAN+SOC single point with density of states (9 atoms, 144 k-points, 1,152-point k-mesh for the density of states): 38 s on 16 vCPUs (AMD EPYC).", "Together these used 49 vCPU-minutes."]}}